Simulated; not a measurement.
{"material": "NbGa₃ on BP(001)", "family": "metallic compounds on III–V and II–VI semiconductors", "design": {"semiconductor": "BP", "face": "(001)", "contact": "NbGa3"}, "name": "NbGa₃ on BP(001)", "semiconductor": "BP", "semiconductor_face": "(001)", "contact": "NbGa3", "contact_structure": "relaxed from COD 8107412", "contact_space_group": "I4/mmm", "spin": "none, so any magnetic order is left out", "terminating_element": null, "segregated_element": null, "method": "Periodic cells of alternating semiconductor and contact, each with two interfaces and its own orientation of the contact, which takes the strain. The learned potential PET-MAD chose each cell's endings and arrangement. Our DFT code then relaxed all but the semiconductor's middle in r²SCAN (PAW, 480 eV). A barrier joins r²SCAN's Fermi level to the bulk's HSE06 band edges through the electrostatic potential in that middle, with spin–orbit coupling in the valence edge. It and the interface energy are means of the cell's two interfaces. The interface energy is against the bulk semiconductor and the strained contact, whose strain energy is the learned potential's, at the chemical potentials given, which are in the middle of any range that is left free, and against the pure element for any added atoms. That with no reservoir has each cell at the potentials that favour it least, of those that the two crystals allow. A relaxation has settled once its forces are under 0.12 eV/Å and the next step promises under 0.03 eV, or once they are under 0.35 eV/Å and two steps have gained under 0.03 eV.", "check_against_measurements": {"summary": "This method failed its comparison with measurements on such contacts. Against 47 published barriers of cleanly laid contacts on III–V crystals, nearly all pure metals and two on an antimony-covered face, it was 0.30 eV off (root mean square), and 0.19 eV too low on average. The difference between two contacts on one crystal was 0.22 eV off, which is worse than the 0.17 eV of predicting none, though the difference between two semiconductors under one metal did beat that. These compounds, the ordered alloys and interface energies are unchecked. So these values are this method's, and aren't known to be a real contact's.", "properties": {}}, "notes": ["with one cell, the barrier is that of the arrangement found, and another search could give a different one", "every interface is clean and at 0 K; the search lets the outer 3 to 4 Å of each crystal mix, which for a reactive metal can take up most or all of the contact, as that may be only 11 Å thick", "the search is short and can miss the lowest arrangement, and the barriers have no image lowering or band bending", "the k-mesh is shifted to leave out the zone's centre, so states at a band's very edge aren't sampled; a negative barrier means that the Fermi level lies in the band, and its size is rough", "VASP supplied the band edges' small steps from the k-mesh to the true extrema, and the spin–orbit shift"], "caution": "Some of these results are doubtful; see the notes after them.", "electron_barrier_eV": 0.96, "hole_barrier_eV": 0.99, "hse06_band_gap_eV": 1.95, "interface_energy_J_per_m2": 1.53, "interface_energy_with_no_reservoir_J_per_m2": 1.91, "values_are": "means over the cells", "cells_without_a_result": 0, "barrier_standard_error_eV": 0.14, "barrier_standard_error_is": "from the 0.14 eV by which such a contact's cells usually scatter", "chemical_potentials_against_the_elements_eV": {"B": -0.48, "P": -0.48, "Nb": -0.69, "Ga": -0.23}, "cells": [{"contact_face": "(112)", "contact_strains_percent": [-1.0, -5.5], "area_angstrom2": 51.3, "formula": "B45Ga36Nb12P50", "electron_barrier_eV": 0.96, "hole_barrier_eV": 0.99, "interface_energy_J_per_m2": 1.53, "rough_electron_barriers_at_the_semiconductors_upper_and_lower_faces_from_the_field_in_its_middle_eV": [0.87, 1.05], "k_mesh": [4, 4, 1], "largest_force_eV_per_angstrom": 0.106, "relaxation_settled": true, "thickest_mixed_layer_angstrom": 0.0, "contact_atoms": 48, "contact_atoms_over_3.6_angstrom_from_the_semiconductors": 32, "structure_from_the_learned_potential": {"lattice_angstrom": [[3.205, 6.409, 0.0], [-6.409, 3.205, 0.0], [0.257, 3.258, 36.567]], "species": ["Ga", "Ga", "Ga", "Ga", "Ga", "Ga", "Nb", "Nb", "Ga", "Ga", "Ga", "Ga", "Nb", "Nb", "Ga", "Ga", "P", "P", "P", "P", "P", "B", "B", "B", "B", "B", "P", "P", "P", "P", "P", "B", "B", "B", "B", "B", "P", "P", "P", "P", "P", "B", "B", "B", "B", "B", "P", "P", "P", "P", "P", "B", "B", "B", "B", "B", "P", "P", "P", "P", "P", "B", "B", "B", "B", "B", "P", "P", "P", "P", "P", "B", "B", "B", "B", "B", "P", "P", "P", "P", "P", "B", "B", "B", "B", "B", "P", "P", "P", "P", "P", "B", "B", "B", "B", "B", "P", "P", "P", "P", "P", "B", "B", "B", "B", "B", "P", "P", "P", "P", "P", "Ga", "Ga", "Ga", "Ga", "Ga", "Nb", "Nb", "Ga", "Nb", "Nb", "Ga", "Ga", "Ga", "Ga", "Ga", "Ga", "Ga", "Ga", "Ga", "Ga", "Ga", "Ga", "Nb", "Nb", "Ga", "Ga", "Ga", "Ga", "Ga", "Ga", "Nb", "Nb"], "cartesian_positions_angstrom": [[-2.601, 4.103, -14.841], [-1.406, 8.518, -14.878], [2.16, 5.684, -14.808], [-5.403, 4.515, -14.861], [-0.628, 6.115, -14.838], [0.217, 3.73, -14.796], [-1.777, 1.69, -14.832], [-3.354, 6.534, -14.695], [-3.312, 2.51, -12.659], [0.687, 6.488, -12.548], [-4.058, 4.9, -12.579], [-0.276, 2.254, -12.557], [-2.914, 9.406, -12.51], [-1.405, 4.531, -12.433], [1.556, 4.157, -12.234], [-1.952, 7.106, -12.189], [1.654, 7.0, -10.267], [-1.581, 2.995, -10.222], [-1.592, 5.995, -10.204], [-4.871, 3.656, -10.186], [-4.768, 5.984, -10.101], [0.016, 6.44, -9.163], [-3.222, 3.218, -9.106], [-3.167, 6.309, -9.064], [-0.017, 0.13, -9.052], [0.011, 3.151, -9.038], [-3.208, 8.022, -8.039], [0.059, 4.816, -8.003], [-0.053, 8.02, -7.977], [-3.177, 4.772, -7.884], [-0.018, 1.625, -7.828], [1.629, 4.806, -6.838], [-1.632, 8.018, -6.835], [-1.557, 4.805, -6.812], [-1.649, 1.613, -6.786], [-4.793, 4.799, -6.757], [-4.812, 3.192, -5.658], [1.617, 3.215, -5.667], [1.593, 6.404, -5.678], [-1.599, 3.212, -5.66], [-1.601, 6.413, -5.687], [-0.004, 6.409, -4.54], [-3.205, 3.206, -4.529], [-3.195, 6.412, -4.534], [-0.007, -0.001, -4.533], [0.006, 3.204, -4.532], [-3.205, 1.602, -3.399], [-3.205, 4.807, -3.399], [-3.205, 8.012, -3.399], [0.0, 1.602, -3.399], [0.0, 4.807, -3.399], [1.602, 4.807, -2.266], [-1.602, 1.602, -2.266], [-1.602, 4.807, -2.266], [-1.602, 8.012, -2.266], [-4.807, 4.807, -2.266], [1.602, 6.409, -1.133], [-1.602, 3.205, -1.133], [-1.602, 6.409, -1.133], [-4.807, 3.205, -1.133], [1.602, 3.205, -1.133], [-3.205, 6.409, 0.0], [0.0, 0.0, 0.0], [0.0, 3.205, 0.0], [0.0, 6.409, 0.0], [-3.205, 3.205, 0.0], [-3.205, 8.012, 1.133], [0.0, 1.602, 1.133], [0.0, 4.807, 1.133], [-3.205, 1.602, 1.133], [-3.205, 4.807, 1.133], [-1.602, 4.807, 2.266], [-1.602, 8.012, 2.266], [-4.807, 4.807, 2.266], [1.602, 4.807, 2.266], [-1.602, 1.602, 2.266], [-1.602, 6.409, 3.399], [-4.807, 3.205, 3.399], [1.602, 3.205, 3.399], [1.602, 6.409, 3.399], [-1.602, 3.205, 3.399], [-0.0, 3.202, 4.537], [-0.0, 6.397, 4.533], [-3.205, 3.204, 4.53], [-3.204, 6.419, 4.535], [-0.001, 0.004, 4.535], [0.006, 4.795, 5.684], [-3.197, 1.593, 5.652], [-3.207, 4.813, 5.659], [-3.221, 8.024, 5.678], [-0.002, 1.602, 5.675], [-1.595, 8.041, 6.763], [-1.609, 4.77, 6.791], [-4.802, 4.858, 6.802], [-1.608, 1.555, 6.806], [1.595, 4.81, 6.863], [-1.608, 6.419, 7.844], [-4.787, 3.262, 7.883], [-1.614, 3.123, 7.925], [1.594, 3.224, 8.031], [1.593, 6.4, 8.034], [-3.211, 3.195, 9.049], [-6.327, 3.245, 9.067], [-3.135, 6.43, 9.07], [-0.1, 6.404, 9.085], [-0.073, 3.161, 9.144], [-2.78, 4.803, 10.13], [-2.72, 8.066, 10.147], [-0.48, 8.021, 10.161], [-0.517, 4.779, 10.184], [0.132, 1.568, 10.309], [-4.754, 5.219, 12.229], [-1.342, 2.349, 12.3], [-2.937, 7.129, 12.413], [0.043, 6.829, 12.459], [0.867, 4.458, 12.434], [2.9, 6.427, 12.526], [-1.919, 4.81, 12.531], [-3.961, 2.87, 12.58], [0.108, 2.858, 14.732], [-1.472, 7.666, 14.755], [1.362, 7.277, 14.795], [2.149, 4.85, 14.802], [-3.474, 5.66, 14.808], [-2.636, 3.271, 14.825], [-5.408, 3.692, 14.795], [-0.563, 5.299, 14.813], [1.43, 3.29, 17.072], [-3.366, 1.688, 17.089], [-2.145, 6.102, 17.091], [-0.548, 1.295, 17.086], [-2.952, 8.511, 17.093], [-1.342, 3.709, 17.1], [0.677, 5.708, 17.171], [-4.145, 4.102, 17.153], [-2.817, 4.545, 19.431], [2.014, 6.154, 19.474], [-0.053, 4.124, 19.432], [-4.86, 2.523, 19.435], [-0.846, 6.539, 19.442], [0.736, 1.726, 19.431], [-3.674, 6.931, 19.388], [-2.066, 2.124, 19.401]]}, "structure_relaxed_in_r2scan": {"lattice_angstrom": [[3.205, 6.409, 0.0], [-6.409, 3.205, 0.0], [0.238, 3.175, 36.58]], "species": ["Ga", "Ga", "Ga", "Ga", "Ga", "Ga", "Nb", "Nb", "Ga", "Ga", "Ga", "Ga", "Nb", "Nb", "Ga", "Ga", "P", "P", "P", "P", "P", "B", "B", "B", "B", "B", "P", "P", "P", "P", "P", "B", "B", "B", "B", "B", "P", "P", "P", "P", "P", "B", "B", "B", "B", "B", "P", "P", "P", "P", "P", "B", "B", "B", "B", "B", "P", "P", "P", "P", "P", "B", "B", "B", "B", "B", "P", "P", "P", "P", "P", "B", "B", "B", "B", "B", "P", "P", "P", "P", "P", "B", "B", "B", "B", "B", "P", "P", "P", "P", "P", "B", "B", "B", "B", "B", "P", "P", "P", "P", "P", "B", "B", "B", "B", "B", "P", "P", "P", "P", "P", "Ga", "Ga", "Ga", "Ga", "Ga", "Nb", "Nb", "Ga", "Nb", "Nb", "Ga", "Ga", "Ga", "Ga", "Ga", "Ga", "Ga", "Ga", "Ga", "Ga", "Ga", "Ga", "Nb", "Nb", "Ga", "Ga", "Ga", "Ga", "Ga", "Ga", "Nb", "Nb"], "cartesian_positions_angstrom": [[-2.629, 4.156, -14.809], [-1.42, 8.567, -14.838], [2.082, 5.723, -14.75], [-5.417, 4.561, -14.852], [-0.636, 6.177, -14.795], [0.2, 3.776, -14.788], [-1.778, 1.762, -14.825], [-3.391, 6.581, -14.748], [-3.338, 2.54, -12.605], [0.645, 6.557, -12.508], [-4.033, 4.946, -12.561], [-0.212, 2.315, -12.54], [-2.92, 9.462, -12.548], [-1.39, 4.556, -12.444], [1.566, 4.24, -12.188], [-2.025, 7.13, -12.161], [1.637, 6.999, -10.24], [-1.589, 2.972, -10.197], [-1.604, 6.055, -10.182], [-4.88, 3.612, -10.172], [-4.754, 5.967, -10.088], [0.016, 6.446, -9.158], [-3.231, 3.215, -9.1], [-3.169, 6.315, -9.044], [-0.023, 0.109, -9.047], [0.021, 3.147, -9.048], [-3.214, 8.017, -8.013], [0.058, 4.814, -8.003], [-0.054, 8.019, -7.966], [-3.182, 4.768, -7.882], [-0.012, 1.617, -7.832], [1.62, 4.8, -6.83], [-1.632, 8.018, -6.826], [-1.559, 4.797, -6.813], [-1.645, 1.613, -6.787], [-4.793, 4.792, -6.752], [-4.814, 3.19, -5.654], [1.616, 3.21, -5.664], [1.594, 6.402, -5.678], [-1.598, 3.208, -5.66], [-1.603, 6.409, -5.687], [-0.004, 6.408, -4.54], [-3.204, 3.206, -4.528], [-3.197, 6.409, -4.533], [-0.008, -0.003, -4.532], [0.006, 3.204, -4.531], [-3.205, 1.602, -3.399], [-3.205, 4.807, -3.399], [-3.205, 8.012, -3.399], [0.0, 1.602, -3.399], [0.0, 4.807, -3.399], [1.602, 4.807, -2.266], [-1.602, 1.602, -2.266], [-1.602, 4.807, -2.266], [-1.602, 8.012, -2.266], [-4.807, 4.807, -2.266], [1.602, 6.409, -1.133], [-1.602, 3.205, -1.133], [-1.602, 6.409, -1.133], [-4.807, 3.205, -1.133], [1.602, 3.205, -1.133], [-3.205, 6.409, 0.0], [0.0, 0.0, 0.0], [0.0, 3.205, 0.0], [0.0, 6.409, 0.0], [-3.205, 3.205, 0.0], [-3.205, 8.012, 1.133], [0.0, 1.602, 1.133], [0.0, 4.807, 1.133], [-3.205, 1.602, 1.133], [-3.205, 4.807, 1.133], [-1.602, 4.807, 2.266], [-1.602, 8.012, 2.266], [-4.807, 4.807, 2.266], [1.602, 4.807, 2.266], [-1.602, 1.602, 2.266], [-1.602, 6.409, 3.399], [-4.807, 3.205, 3.399], [1.602, 3.205, 3.399], [1.602, 6.409, 3.399], [-1.602, 3.205, 3.399], [0.0, 3.202, 4.537], [-0.001, 6.401, 4.532], [-3.203, 3.206, 4.528], [-3.204, 6.418, 4.534], [-0.001, 0.004, 4.534], [0.007, 4.799, 5.68], [-3.197, 1.597, 5.651], [-3.208, 4.814, 5.658], [-3.214, 8.024, 5.674], [-0.002, 1.602, 5.673], [-1.592, 8.039, 6.764], [-1.609, 4.772, 6.788], [-4.803, 4.854, 6.799], [-1.608, 1.562, 6.805], [1.602, 4.813, 6.849], [-1.603, 6.415, 7.844], [-4.786, 3.262, 7.889], [-1.613, 3.132, 7.927], [1.598, 3.229, 8.01], [1.596, 6.402, 8.021], [-3.212, 3.202, 9.058], [-6.335, 3.254, 9.085], [-3.134, 6.427, 9.056], [-0.088, 6.396, 9.079], [-0.057, 3.175, 9.13], [-2.788, 4.815, 10.123], [-2.729, 8.052, 10.131], [-0.481, 8.013, 10.135], [-0.491, 4.784, 10.173], [0.174, 1.602, 10.291], [-4.762, 5.241, 12.306], [-1.348, 2.329, 12.288], [-2.862, 7.138, 12.392], [0.042, 6.816, 12.446], [0.908, 4.459, 12.438], [2.896, 6.422, 12.541], [-1.913, 4.803, 12.503], [-3.96, 2.898, 12.59], [0.139, 2.853, 14.75], [-1.442, 7.671, 14.766], [1.37, 7.277, 14.809], [2.152, 4.845, 14.82], [-3.471, 5.66, 14.819], [-2.616, 3.266, 14.826], [-5.436, 3.672, 14.798], [-0.58, 5.283, 14.783], [1.411, 3.273, 17.107], [-3.373, 1.675, 17.111], [-2.154, 6.076, 17.12], [-0.559, 1.271, 17.132], [-2.967, 8.502, 17.125], [-1.355, 3.694, 17.123], [0.654, 5.688, 17.142], [-4.163, 4.088, 17.144], [-2.873, 4.514, 19.46], [1.951, 6.122, 19.471], [-0.061, 4.108, 19.46], [-4.854, 2.498, 19.452], [-0.845, 6.528, 19.455], [0.73, 1.723, 19.467], [-3.652, 6.928, 19.412], [-2.052, 2.115, 19.428]]}}], "notes_on_the_results": {"notes": ["in cell 1 the two interfaces together are rich in the semiconductor's anions, as the search could choose among a face's endings and add atoms; a real contact with fewer to draw on could have another barrier", "the search could add or remove atoms at the chemical potentials given, as if from a reservoir, and the interface energy includes what that gained; had the two crystals been their only source, with pure elements left over, the same cells would give 1.91 J/m², or less if those elements reacted in turn"]}, "run_times": ["structure search with the learned potential PET-MAD, 2 runs (143 to 147 atoms): 836 to 854 s each on 16 vCPUs (AMD EPYC).", "r²SCAN relaxation in our DFT code (143 atoms): 130 s on 16 vCPUs (AMD EPYC).", "r²SCAN single point in our DFT code (143 atoms): 543 s on 16 vCPUs (Intel Xeon)."]}